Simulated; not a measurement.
{"material": "amorphous SiO₂/largely crystalline HfO₂ with an oxide layer of Dy, at 3.6×10¹⁴ cations/cm²", "family": "thinner and thicker dipole layers between amorphous silica and largely crystalline hafnia", "design": {"dopant": "Dy", "codopant": null, "share": 50, "cations": 4}, "added_cations_1e14_per_cm2": {"Dy": 3.63}, "method": "Learned potentials made this structure. NEP89 quenched the two films, and PET-MAD relaxed them, and then, with every mass set to 25 u, melted the middle of the stack at 5000 K, held it at 3200 K for 4.5 ps, cooled it to 1400 K in 9 ps and then to 100 K, and relaxed it. r²SCAN in our DFT code at 500 eV (PAW, Γ point, dipole correction) then relaxed it for up to 12 steps, towards 0.12 eV/Å. Atoms tagged 0 stayed where the potentials put them, and those tagged 2 moved as one body. The undoped stacks' and crystalline oxides' values were calculated beforehand in our DFT code, with the same PAW files. A threshold shift is the vacuum step of a blank, which is the same stack with a layer of HfO₂, less this stack's. The learned potential is poor for open 4f shells, so it melted Y in place of Dy, and only the DFT relaxation tells the two apart. There Dy is trivalent, with its 4f electrons held in the core, so their levels are left out of the gap. The blank's layer has as many cations as this one. What HSE06 adds to the blank is taken from a blank with eight. No cell was tested for whether bonds still join the silica to the hafnia.", "check_against_measurements": "At this dose the method failed its check. With La, Al and Y, mean shifts from the blank were 0.165 V off, where predicting no shift gives 0.166, though the three came out in the measured order. From the stack with no layer, which wasn't the check's zero, they were 0.05 V off. The measured values were interpolated or scaled from other doses, and the other elements and quantities are unchecked at this one. Measured with Dy alone, in other stacks: about −0.25 V from a 1 nm cap, of which an unknown share reached the interface (Van Elshocht et al., Journal of Vacuum Science and Technology B 27, 209, 2009).", "limits": "There is no silicon channel, gate metal or fixed charge, and the layer was put at the interface by hand. The potentials have no explicit long-range electrostatics. PET-MAD's energies favour large dipoles more than r²SCAN's do, so it probably exaggerates differences between layers. The slab's free faces can set its gap. The melt's height is fixed by an assumed volume for each oxide, which the added thickness mostly repeats.", "note": "This is one small glass. Its step scatters from glass to glass by 0.6 to 1.2 V, depending on the layer, so only the mean of many is a prediction. A state's shares are as our DFT code divides it among the atoms, and another division would give other shares.", "caution": "Some of these results are doubtful; see the notes after them.", "zero_of_the_shifts": "The blank only adds HfO₂ to HfO₂, which should shift nothing, yet its vacuum step lies 0.21 ± 0.05 V from that of the stack with no layer, for an unknown cause. So the zero of these shifts is unsure by about that much, and those from the blank were mostly more negative than the measured ones. This layer's mean shift is negative from the blank and positive from the stack with no layer, so the calculation doesn't show which way it moves a threshold.", "threshold_shift_of_all_cells_V": {"mean": -0.096, "standard_error": 0.072, "cells": 127, "mean_from_the_stack_with_no_layer": 0.116}, "r2SCAN": {"vacuum_step_hafnia_less_silica_eV": -0.73, "slab_gap_eV": 4.164, "highest_filled_state_shares": {"O": 0.94, "Si": 0.01, "Hf": 0.04, "Dy": 0.01}, "lowest_empty_state_shares": {"O": 0.39, "Si": 0.0, "Hf": 0.61, "Dy": 0.0}, "threshold_shift_V": -0.541, "largest_force_left_eV_per_angstrom": 0.051, "dopants": {"Dy": {"effective_coordination_number": 5.18, "oxygen_bond_angstrom": 2.257, "share_of_its_oxygens_on_Si": 0.47, "share_of_its_oxygens_on_Hf": 0.6}}, "Si_O_Si_bridges": 45, "oxygens_on_one_Si": 7, "O_O_bonds": 0}, "structure_from_the_learned_potentials": {"cell_angstrom": [10.5, 10.5, 28.0], "elements": "O O Si Si O O O O O Si O O O Si Si Si O O Si O Si O O Si O Si O Si O O O O O O O Si Si O Si O Si Si Si O O O Si Si O Si O O O O Si O O Si O O O O O O Si O O O O O Si O Hf O O O O Hf Hf Hf O O O O O Hf O Hf O Hf O O O O Hf Hf O O Hf O O O Hf Hf Hf O O O O Hf O O Hf O O Hf Hf O O O O O O O O Hf O Hf O O O O Hf O O O Hf Hf O Hf O O Hf O Dy Dy O O O Dy O O Dy O", "tags": "0101110001010011111010110011101101100000001000010100000110111011010100112212122211112121211122221212111212221122211211221221111211121221222112121111111111", "positions_angstrom": [[4.548, 9.423, 6.379], [9.865, 3.368, 9.501], [1.286, 8.733, 8.989], [0.055, 1.853, 9.91], [6.34, 1.881, 12.857], [3.584, 0.43, 10.437], [8.358, 1.677, 8.55], [8.595, 7.397, 7.843], [8.01, 4.345, 7.655], [4.022, 6.655, 10.315], [7.079, 8.586, 5.89], [9.738, 0.632, 10.497], [4.397, 6.359, 8.766], [4.321, 5.8, 7.27], [3.071, 9.521, 11.088], [7.723, 1.104, 13.264], [10.499, 10.43, 12.715], [7.456, 6.42, 12.64], [8.933, 6.753, 12.117], [0.946, 1.65, 8.532], [9.341, 7.532, 9.316], [2.76, 8.645, 8.301], [5.97, 1.277, 9.778], [5.141, 2.94, 12.553], [8.089, 6.135, 5.664], [7.242, 4.876, 6.31], [7.922, 10.389, 12.186], [4.395, 1.691, 9.881], [3.009, 9.521, 12.66], [6.336, 0.711, 5.408], [3.964, 8.261, 10.586], [2.633, 5.929, 10.687], [6.229, 2.314, 7.447], [5.044, 6.889, 13.623], [3.84, 2.644, 13.5], [0.662, 1.818, 6.921], [0.393, 9.435, 6.314], [3.767, 2.085, 8.382], [6.037, 2.273, 5.85], [2.039, 2.406, 6.345], [8.977, 3.139, 8.119], [6.831, 1.205, 8.448], [0.114, 1.572, 12.72], [0.237, 0.528, 6.015], [6.647, 10.227, 7.827], [4.456, 2.57, 5.709], [3.451, 2.866, 6.964], [9.302, 9.775, 11.521], [1.895, 8.942, 5.872], [2.362, 3.166, 13.868], [9.952, 2.892, 6.836], [6.951, 3.549, 5.338], [3.434, 4.455, 7.246], [9.718, 8.455, 5.721], [8.378, 7.651, 6.256], [4.489, 2.853, 11.027], [0.758, 2.381, 11.329], [3.227, 8.516, 6.727], [9.46, 8.281, 12.402], [1.216, 1.99, 13.818], [2.32, 3.78, 15.365], [3.613, 6.975, 6.4], [5.756, 4.384, 12.908], [5.338, 6.126, 11.084], [6.135, 9.835, 6.329], [9.048, 6.375, 10.466], [0.512, 7.299, 9.165], [8.987, 8.917, 10.065], [0.296, 9.447, 7.927], [5.799, 5.492, 6.704], [5.866, 5.992, 12.606], [1.54, 9.391, 10.426], [1.486, 0.172, 21.132], [5.321, 8.926, 20.653], [9.241, 3.73, 18.877], [0.118, 0.176, 22.605], [1.198, 7.18, 19.036], [9.323, 1.921, 22.233], [1.485, 7.172, 21.131], [9.323, 8.92, 22.235], [6.904, 5.545, 16.971], [6.549, 2.196, 16.913], [1.061, 0.178, 18.982], [1.817, 7.284, 15.064], [5.366, 7.175, 22.611], [8.142, 7.273, 16.612], [8.178, 0.171, 22.661], [5.5, 5.527, 18.559], [2.598, 1.922, 20.849], [0.04, 5.426, 18.489], [3.67, 1.672, 17.38], [2.28, 10.063, 15.295], [0.118, 7.175, 22.606], [8.178, 3.672, 22.66], [4.07, 8.92, 22.236], [6.734, 7.172, 21.137], [4.208, 3.986, 18.153], [0.07, 5.428, 20.648], [2.293, 0.16, 17.15], [7.846, 1.922, 20.849], [1.137, 1.896, 17.084], [4.258, 8.013, 16.427], [7.993, 3.724, 17.326], [1.485, 3.672, 21.132], [5.258, 8.703, 18.234], [8.177, 7.171, 22.662], [5.366, 0.174, 22.61], [7.847, 5.423, 20.848], [9.447, 7.168, 15.141], [5.315, 2.069, 18.436], [7.848, 8.921, 20.849], [5.366, 3.674, 22.611], [4.07, 5.421, 22.238], [6.795, 8.836, 16.809], [3.437, 9.5, 18.282], [4.071, 1.921, 22.238], [7.752, 0.303, 16.828], [6.538, 7.24, 19.032], [0.071, 8.926, 20.649], [5.32, 5.427, 20.654], [4.015, 6.842, 18.589], [0.118, 3.673, 22.604], [2.925, 3.673, 22.66], [1.647, 5.49, 17.145], [8.983, 0.191, 18.688], [10.241, 1.862, 18.556], [6.597, 3.707, 19.002], [6.735, 0.171, 21.138], [6.157, 0.175, 18.625], [9.013, 2.009, 16.91], [9.246, 9.371, 16.546], [2.926, 0.172, 22.66], [2.521, 7.389, 17.307], [0.07, 1.927, 20.647], [2.599, 8.922, 20.845], [1.272, 3.677, 18.983], [9.322, 5.422, 22.234], [6.734, 3.672, 21.137], [5.319, 1.927, 20.654], [2.464, 3.455, 17.318], [9.259, 7.164, 18.256], [2.925, 7.172, 22.659], [10.202, 9.029, 18.545], [2.598, 5.422, 20.847], [3.666, 8.352, 14.334], [0.265, 9.011, 14.846], [9.553, 4.945, 16.646], [1.76, 4.426, 13.055], [1.084, 8.85, 17.11], [0.872, 4.92, 11.158], [10.067, 5.76, 12.734], [9.089, 2.086, 13.047], [0.513, 5.522, 14.866], [7.691, 0.574, 14.8]]}, "structure_after_r2SCAN": {"cell_angstrom": [10.5, 10.5, 28.0], "elements": "O O Si Si O O O O O Si O O O Si Si Si O O Si O Si O O Si O Si O Si O O O O O O O Si Si O Si O Si Si Si O O O Si Si O Si O O O O Si O O Si O O O O O O Si O O O O O Si O Hf O O O O Hf Hf Hf O O O O O Hf O Hf O Hf O O O O Hf Hf O O Hf O O O Hf Hf Hf O O O O Hf O O Hf O O Hf Hf O O O O O O O O Hf O Hf O O O O Hf O O O Hf Hf O Hf O O Hf O Dy Dy O O O Dy O O Dy O", "tags": "0101110001010011111010110011101101100000001000010100000110111011010100112212122211112121211122221212111212221122211211221221111211121221222112121111111111", "positions_angstrom": [[4.548, 9.423, 6.379], [9.87, 3.382, 9.487], [1.286, 8.733, 8.989], [0.06, 1.868, 9.896], [6.316, 1.926, 12.73], [3.573, 0.47, 10.397], [8.358, 1.677, 8.55], [8.595, 7.397, 7.843], [8.01, 4.345, 7.655], [4.056, 6.715, 10.307], [7.079, 8.586, 5.89], [9.742, 0.644, 10.448], [4.397, 6.359, 8.766], [4.321, 5.8, 7.27], [3.064, 9.571, 11.043], [7.696, 1.15, 13.134], [10.462, 10.476, 12.676], [7.504, 6.373, 12.634], [8.949, 6.78, 12.08], [0.946, 1.65, 8.532], [9.337, 7.547, 9.3], [2.76, 8.645, 8.301], [5.973, 1.287, 9.777], [5.114, 2.985, 12.483], [8.089, 6.135, 5.664], [7.242, 4.876, 6.31], [7.882, 10.424, 12.071], [4.404, 1.72, 9.863], [2.945, 9.621, 12.6], [6.336, 0.711, 5.408], [3.997, 8.325, 10.572], [2.654, 6.029, 10.686], [6.229, 2.314, 7.447], [5.112, 6.96, 13.578], [3.812, 2.627, 13.403], [0.662, 1.818, 6.921], [0.393, 9.435, 6.314], [3.767, 2.085, 8.382], [6.037, 2.273, 5.85], [2.039, 2.406, 6.345], [8.977, 3.139, 8.119], [6.831, 1.205, 8.448], [0.09, 1.614, 12.668], [0.237, 0.528, 6.015], [6.647, 10.227, 7.827], [4.456, 2.57, 5.709], [3.451, 2.866, 6.964], [9.282, 9.808, 11.456], [1.895, 8.942, 5.872], [2.347, 3.205, 13.751], [9.952, 2.892, 6.836], [6.951, 3.549, 5.338], [3.434, 4.455, 7.246], [9.718, 8.455, 5.721], [8.378, 7.651, 6.256], [4.482, 2.929, 10.952], [0.774, 2.386, 11.291], [3.227, 8.516, 6.727], [9.434, 8.323, 12.332], [1.17, 2.06, 13.776], [2.358, 3.915, 15.2], [3.613, 6.975, 6.4], [5.706, 4.425, 12.885], [5.388, 6.19, 11.053], [6.135, 9.835, 6.329], [9.016, 6.396, 10.432], [0.512, 7.299, 9.165], [8.989, 8.946, 10.006], [0.296, 9.447, 7.927], [5.799, 5.492, 6.704], [5.896, 6.022, 12.577], [1.531, 9.408, 10.408], [1.51, 0.324, 20.913], [5.344, 9.079, 20.434], [9.263, 3.876, 18.658], [0.141, 0.328, 22.386], [1.22, 7.341, 18.823], [9.347, 2.074, 22.013], [1.509, 7.325, 20.912], [9.347, 9.073, 22.016], [6.973, 5.697, 16.757], [6.581, 2.332, 16.702], [1.083, 0.32, 18.771], [1.904, 7.416, 14.91], [5.39, 7.328, 22.392], [8.178, 7.444, 16.407], [8.201, 0.324, 22.442], [5.55, 5.674, 18.338], [2.622, 2.074, 20.629], [0.069, 5.568, 18.276], [3.696, 1.82, 17.22], [2.364, 10.185, 15.15], [0.142, 7.327, 22.386], [8.201, 3.825, 22.44], [4.094, 9.073, 22.017], [6.758, 7.325, 20.918], [4.265, 4.135, 17.928], [0.094, 5.58, 20.429], [2.334, 0.308, 16.981], [7.87, 2.075, 20.63], [1.17, 2.045, 16.881], [4.323, 8.157, 16.276], [8.043, 3.861, 17.087], [1.509, 3.825, 20.912], [5.292, 8.85, 18.067], [8.201, 7.324, 22.443], [5.39, 0.326, 22.391], [7.87, 5.576, 20.629], [9.538, 7.277, 14.99], [5.358, 2.24, 18.225], [7.872, 9.074, 20.63], [5.39, 3.826, 22.392], [4.093, 5.574, 22.018], [6.819, 8.987, 16.634], [3.452, 9.616, 18.098], [4.094, 2.073, 22.019], [7.76, 0.428, 16.685], [6.585, 7.382, 18.816], [0.095, 9.079, 20.43], [5.344, 5.579, 20.435], [4.057, 6.976, 18.41], [0.141, 3.826, 22.384], [2.949, 3.825, 22.44], [1.697, 5.639, 16.962], [9.008, 0.33, 18.49], [10.268, 2.008, 18.339], [6.644, 3.862, 18.778], [6.759, 0.324, 20.919], [6.192, 0.332, 18.434], [9.046, 2.131, 16.694], [9.259, 9.476, 16.364], [2.949, 0.324, 22.441], [2.565, 7.549, 17.141], [0.094, 2.079, 20.427], [2.623, 9.075, 20.626], [1.299, 3.821, 18.78], [9.346, 5.574, 22.014], [6.758, 3.825, 20.918], [5.343, 2.08, 20.434], [2.503, 3.593, 17.149], [9.29, 7.289, 18.046], [2.948, 7.324, 22.439], [10.23, 9.162, 18.342], [2.622, 5.575, 20.628], [3.746, 8.476, 14.214], [0.34, 9.116, 14.7], [9.646, 5.032, 16.433], [1.775, 4.439, 12.89], [1.106, 8.999, 16.905], [0.886, 4.987, 11.046], [10.134, 5.827, 12.644], [9.056, 2.133, 12.926], [0.611, 5.638, 14.745], [7.648, 0.627, 14.654]]}, "notes_on_the_results": {"known_limit": "Where our DFT code holds a lanthanide's 4f shell in the core, it uses pslibrary's PAW files with an added f projector. That projector was set by agreement with VASP, so a repeat in VASP isn't wholly independent. "}, "run_times": ["melt and quench of 2 cells with the learned potential PET-MAD, 64 runs (154 atoms): 2,453 to 8,651 s each on 4 vCPUs (AMD EPYC, Intel Xeon).", "r²SCAN relaxation in our DFT code, 128 runs (154 atoms): 119 to 1,497 s each on 16 vCPUs (AMD EPYC, Intel Xeon).", "HSE06 single point in our DFT code, 4 runs (154 atoms): 420 to 805 s each on 16 vCPUs (AMD EPYC, Intel Xeon)."]}